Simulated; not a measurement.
{"formula": "C4H4N2", "space_group": "P2_1/c", "property": "orbital make-up of the electronic states", "method": {"name": "r²SCAN+rVV10, with Löwdin's projections of the states", "program": "our DFT code", "known_error": "In our tests on 61 crystals, our DFT code and VASP agreed within 0.05 eV on a centre and 1 point on a share nine times in ten, but another choice of orbitals often changes a share by 10 to 60% of itself, and typically moves a centre by 0.1 eV, or by 0.3 for an early metal's d and 0.7 for a metal's p."}, "notes": ["Our DFT code projects the states on free atoms' orbitals, made orthogonal by Löwdin's method, and our own script averages over energy, so counts and shares are approximate.", "A shell's centre is the mean energy of the middle 80% of its filled states, over all its element's atoms, and its marks are the means around their 10% and 90% points. Its count includes its share of the bonds, so a formally empty shell has one too.", "Energies are from the valence-band top, and states are counted down to −12 eV. A shell may have gaps between its marks, so its centre is a mean and needn't be a level. Weight in a distant band can pull a mark far out, and the centre too.", "The shares of the highest filled and the lowest empty state are means over any states that are degenerate with them. Those within 0.3 eV can differ, since a flatter band nearby can outweigh that state.", "The rest of the states lies in shells that aren't named, such as most elements' outer s, or in no orbital, as between the atoms.", "The remaining notes are on the crystal's structure and ground state.", "In a crystal of molecules, the gap in r²SCAN+rVV10 was typically 35 to 45% narrower than by G₀W₀ in our tests."], "caution": "Some of these results are doubtful; see the notes after them.", "structure": {"cell": {"a": 10.927, "b": 3.572, "c": 10.92, "beta": 117.02}, "sites": [["C", "4e", 0.0509, 0.1176, 0.1296], ["C", "4e", 0.1285, 0.1257, 0.0581], ["C", "4e", 0.3705, 0.6193, 0.9412], ["C", "4e", 0.4508, 0.6291, 0.0831], ["H", "4e", 0.0926, 0.2169, 0.2351], ["H", "4e", 0.2337, 0.2264, 0.1078], ["H", "4e", 0.2652, 0.7205, 0.8954], ["H", "4e", 0.4102, 0.7366, 0.1506], ["N", "4e", 0.0783, 0.4918, 0.4283], ["N", "4e", 0.4192, 0.4899, 0.8573]], "relaxed_in": "r²SCAN+rVV10", "starting_structure": "a measured one from the Crystallography Open Database"}, "values": {"filled_shells": {"C 2p": {"electrons_per_atom": 2.8, "centre_eV": -5.58, "lower_mark_eV": -10.4, "upper_mark_eV": -1.5}, "H 1s": {"electrons_per_atom": 0.7, "centre_eV": -6.3, "lower_mark_eV": -10.7, "upper_mark_eV": -3.2}, "N 2p": {"electrons_per_atom": 3.6, "centre_eV": -4.08, "lower_mark_eV": -9.9, "upper_mark_eV": -0.8}}, "shares_within_0.3_eV_of_the_valence_band_top_percent": {"N 2p": 58, "C 2p": 21, "H 1s": 5, "the rest": 16}, "shares_within_0.3_eV_of_the_conduction_band_bottom_percent": {"N 2p": 58, "C 2p": 37, "H 1s": 1, "the rest": 5}, "shares_of_the_highest_filled_state_percent": {"N 2p": 58, "C 2p": 22, "H 1s": 3, "the rest": 17}, "shares_of_the_lowest_empty_state_percent": {"N 2p": 57, "C 2p": 36, "H 1s": 1, "the rest": 5}}, "ground_state": {"method": "r²SCAN+rVV10", "program": "our DFT code", "energy_above_hull_meV_per_atom": 266, "magnetic_order": "none"}, "notes_on_the_results": {"notes": ["What a shell has below the lowest energy that is counted, as in the 2s bands of N, O and F, is left out, so its count can be short. That limit may run through a band here, so the marks and centres of C 2p and H 1s may depend on it.", "The remaining notes are on the crystal's structure and ground state.", "Its volume ends 10% smaller and its cell's b ends 6% shorter than in the measured structure from which it began. The calculation leaves out thermal and zero-point expansion.", "Another structure of this formula, a measured one (COD 4516344) in space group Pna2_1, made of separate C₄H₄N₂ molecules whose atoms are bonded differently, lies 20 meV per atom below the crystal."]}, "run_times": {"this_property": ["Our DFT code, r²SCAN+rVV10 single point with density of states (40 atoms, 63 k-points, 576-point k-mesh for the density of states): 36 s on 16 vCPUs (AMD EPYC)."]}}